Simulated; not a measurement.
{"formula": "Ni2CrS4", "space_group": "Imma", "property": "magnetic moments under pressure", "method": {"name": "r²SCAN, from cells of slightly less and more volume with the shape and atoms relaxed, at 0 K", "program": "dft", "known_error": "In our tests of r²SCAN on three strongly magnetic metals, the net moment's fall with pressure was within 12% of the measured one in two of them, but three times too small in YFe₂, and in 29 crystals whose d ln m/d ln V was 1 or more, another meta-GGA found no magnetic order in half, and typically differed by a factor of two in the rest."}, "notes": ["The remaining notes are on the crystal's structure and ground state.", "Without a U, r²SCAN can turn an insulating sulfide or selenide with moments into a metal, as r²SCAN did GaV₄S₈ in our tests, though most such metals had no gap in HSE06 either.", "r²SCAN can give a metal moments that are too large, or that the real one lacks, and can choose the wrong order."], "structure": {"cell": {"a": 6.744, "b": 6.859, "c": 9.64}, "sites": [["Ni", "4a", 0, 0, 0], ["Ni", "4e", 0, 0.25, 0.6256], ["Cr", "4c", 0.25, 0.25, 0.25], ["S", "8h", 0, 0.0099, 0.2403], ["S", "8i", 0.2353, 0.25, 0.0046]], "relaxed_in": "r²SCAN", "starting_structure": "a calculated one from the Alexandria database"}, "values": {"log_moment_slope_with_log_volume": 2.13, "hydrostatic_bulk_modulus_GPa": 85.9}, "ground_state": {"method": "r²SCAN", "program": "dft", "energy_above_hull_meV_per_atom": 20, "magnetic_order": "ferrimagnetic"}, "notes_on_the_results": {"notes": ["With 2% less and more volume (steps of 0.02 in ln V), and the shape and atoms relaxed, in the same magnetic order, the pressure changes by +1.79 and −1.64 GPa, which is a bulk modulus of 85.9 GPa. Each 1% of volume changes a by 0.33%, b by 0.31% and c by 0.36%.", "The integral of the spin density's size, which is 0.75 μB per atom, changes by −4.47% when squeezed and by +4.05% when stretched, so d ln m/d ln V is 2.13. The net moment changes by +0.039 and −0.031 μB per formula unit."]}, "run_times": {"this_property": ["r²SCAN relaxation in a fixed cell, 8 runs (14 atoms, 400 k-points, spin-polarised): from 27 s (2 steps) to 48 s (4 steps) on 16 vCPUs (AMD EPYC), summing to 4.8 min."]}}